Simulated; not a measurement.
{"material": "amorphous La₀.₆Zr₀.₄O₁.₇ on GaN", "family": "amorphous insulators on GaN and silicon carbide", "design": {"channel": "GaN", "host": "La", "guest": "Zr", "share": 0.4, "nitrogen": 0}, "what": "one cell of amorphous La₀.₆Zr₀.₄O₁.₇", "formula": "La22Zr15O63", "method": "Quenched from the melt with the learned potential PET-MAD, which also gave the vibrations, and relaxed with its cell in r²SCAN (our DFT code). The gap with vibrations is from one snapshot, so its difference from the gap at rest is noisy. A gap is at Γ. It passes over one filled level for every 20 anions, and up to as many empty ones that are spread over fewer than ten atoms. The optical permittivity is from r²SCAN in VASP.", "check_against_measurements": {"summary": "Barriers for holes were compared with 18 photoemission values from three groups, mostly of simple oxides on GaN. A change of insulator within one group's values was 0.63 eV off, against 1.03 eV for predicting no change, but among the metal oxides alone it was hardly better than predicting no change. Barriers for electrons failed the same check (1.6 eV off, no better than no change), and oxynitrides, the interface's own dipole and the other properties are unchecked.", "properties": {"barrier for holes": {"bar": "missed, with an error in a change of 0.63 eV, where 0.5 was allowed and predicting no change gives 1.03", "least_change_taken_as_resolved": "0.65 eV"}}, "failed": {"barrier for electrons": "an error in a change of 1.63 eV, against a bar of 0.50 and 1.60 for predicting no change"}}, "known_limit": "Against 12 measured cases on GaN and SiC, ten of this method's conduction edges were within about 0.8 eV, as often high as low. MgO's was about 3 eV too low, and that of an oxide of Al and Ti 1.5 eV too high. So a change in the barrier for electrons between insulators was no better than predicting none.", "caveats": ["By our own rule, a cell is partly crystallised if its cations' strongest Bragg peak is over half a perfect crystal's. Glassy ones have 0.15 to 0.4 of it, and some lie between.", "The hybrid's gaps of these glasses can miss those of real films by about 2 eV either way. Silica's is 9.9 eV against a measured 8.9 (Afanas'ev and Stesmans, 2000), and MgO's barriers on GaN are 2.3 eV for holes and 0.1 for electrons, against a measured 1.2 and 2.8 (Supardan and colleagues, 2019)."], "quench_ps": 13.8, "partly_crystallised": false, "density_g_cm3": 5.661, "optical_permittivity_zz": 4.149, "gap_ev": {"r2scan": 4.101, "hse06": 5.135, "dielectric_dependent_pbe0": 5.799, "dielectric_dependent_pbe0_with_vibrations": 5.472}, "cations": {"La": {"anions_around": 6.818, "median_bond_angstrom": 2.487}, "Zr": {"anions_around": 6.0, "median_bond_angstrom": 2.095}}, "largest_force_left_ev_angstrom": 0.048, "structure_from_learned_potential": {"lattice_angstrom": [[11.704, 0.0, 0.0], [0.0, 11.704, 0.0], [0.0, 0.0, 11.704]], "sites_fractional": [["O", 0.1458, 0.6405, 0.3054], ["Zr", 0.4448, 0.4205, 0.6903], ["O", 0.6547, 0.1481, 0.3857], ["O", 0.8978, 0.5805, 0.9534], ["La", 0.3532, 0.43, 0.9668], ["Zr", 0.8183, 0.7313, 0.8855], ["O", 0.7987, 0.2365, 0.1595], ["La", 0.4926, 0.9801, 0.3584], ["O", 0.1715, 0.5654, 0.9531], ["O", 0.1422, 0.755, 0.0926], ["La", 0.2402, 0.8103, 0.4058], ["O", 0.0439, 0.4685, 0.4222], ["O", 0.9062, 0.1377, 0.3611], ["O", 0.5103, 0.0129, 0.6813], ["O", 0.4706, 0.276, 0.0844], ["La", 0.5234, 0.1709, 0.7785], ["La", 0.3436, 0.9035, 0.6968], ["La", 0.9678, 0.8722, 0.1309], ["O", 0.1573, 0.2791, 0.3435], ["La", 0.5037, 0.7058, 0.8999], ["O", 0.6173, 0.0314, 0.183], ["O", 0.6033, 0.5131, 0.6285], ["Zr", 0.1431, 0.7975, 0.9156], ["La", 0.312, 0.9027, 0.0965], ["O", 0.7421, 0.1117, 0.7311], ["O", 0.6485, 0.853, 0.4783], ["O", 0.0196, 0.808, 0.4412], ["O", 0.8929, 0.9857, 0.5543], ["O", 0.6935, 0.8558, 0.9032], ["Zr", 0.8559, 0.5913, 0.1218], ["Zr", 0.6733, 0.8841, 0.0855], ["O", 0.0034, 0.2069, 0.8889], ["La", 0.2119, 0.1739, 0.5338], ["O", 0.9049, 0.6932, 0.2561], ["O", 0.3194, 0.7909, 0.9087], ["O", 0.1487, 0.793, 0.7448], ["O", 0.3658, 0.8552, 0.2706], ["O", 0.3124, 0.4511, 0.5854], ["O", 0.2479, 0.0822, 0.7], ["Zr", 0.9923, 0.983, 0.3982], ["La", 0.6742, 0.9111, 0.6815], ["La", 0.5223, 0.5449, 0.2524], ["La", 0.2963, 0.2524, 0.2078], ["O", 0.6259, 0.4069, 0.3862], ["O", 0.0043, 0.4891, 0.1472], ["O", 0.0714, 0.4377, 0.7374], ["Zr", 0.5001, 0.103, 0.056], ["O", 0.5737, 0.3795, 0.8272], ["La", 0.2085, 0.5931, 0.7112], ["Zr", 0.1522, 0.5838, 0.1294], ["O", 0.3968, 0.5528, 0.7957], ["O", 0.8188, 0.7663, 0.7167], ["O", 0.6308, 0.6298, 0.4027], ["O", 0.9675, 0.8178, 0.9097], ["O", 0.0154, 0.2597, 0.5732], ["O", 0.7976, 0.7507, 0.0669], ["O", 0.3952, 0.0815, 0.9252], ["Zr", 0.7677, 0.0971, 0.247], ["La", 0.6513, 0.3594, 0.0424], ["O", 0.7996, 0.3592, 0.8937], ["O", 0.5081, 0.5326, 0.0451], ["O", 0.8264, 0.464, 0.6528], ["La", 0.8281, 0.1324, 0.9128], ["O", 0.3946, 0.1529, 0.4129], ["O", 0.6383, 0.7853, 0.2279], ["Zr", 0.7211, 0.4995, 0.4923], ["O", 0.1513, 0.9593, 0.9679], ["La", 0.1997, 0.1469, 0.8803], ["Zr", 0.7407, 0.7701, 0.3633], ["O", 0.5166, 0.7815, 0.7199], ["O", 0.844, 0.3718, 0.4591], ["O", 0.6855, 0.6095, 0.8633], ["O", 0.3778, 0.0742, 0.1776], ["O", 0.0843, 0.9591, 0.254], ["Zr", 0.9983, 0.6393, 0.4038], ["O", 0.3977, 0.8885, 0.5024], ["O", 0.2903, 0.7087, 0.5792], ["La", 0.9857, 0.821, 0.6404], ["O", 0.2038, 0.2996, 0.0177], ["Zr", 0.5258, 0.268, 0.4252], ["O", 0.5234, 0.2859, 0.5942], ["O", 0.832, 0.6376, 0.462], ["O", 0.5104, 0.9009, 0.0353], ["O", 0.1392, 0.0029, 0.4858], ["O", 0.4161, 0.3697, 0.3285], ["La", 0.8292, 0.1743, 0.5567], ["La", 0.2585, 0.4842, 0.3944], ["Zr", 0.7128, 0.4665, 0.783], ["La", 0.0149, 0.4033, 0.9232], ["O", 0.8348, 0.9236, 0.3038], ["La", 0.4887, 0.6966, 0.5362], ["O", 0.0398, 0.6175, 0.5808], ["O", 0.7298, 0.4985, 0.1684], ["O", 0.2823, 0.4877, 0.1701], ["O", 0.635, 0.1626, 0.96], ["O", 0.8148, 0.001, 0.084], ["La", 0.9686, 0.3244, 0.3033], ["O", 0.3581, 0.3086, 0.7913], ["Zr", 0.9849, 0.4302, 0.5886], ["O", 0.391, 0.6257, 0.3737]]}, "structure_after_r2scan": {"lattice_angstrom": [[11.681, 0.211, 0.005], [0.211, 11.681, 0.341], [0.005, 0.341, 11.692]], "sites_fractional": [["O", 0.1278, 0.6322, 0.3042], ["Zr", 0.4518, 0.434, 0.6958], ["O", 0.648, 0.1518, 0.3852], ["O", 0.9066, 0.5868, 0.9676], ["La", 0.3555, 0.4463, 0.9661], ["Zr", 0.8422, 0.7366, 0.8868], ["O", 0.7952, 0.2509, 0.1606], ["La", 0.4851, 0.9802, 0.3618], ["O", 0.1708, 0.5924, 0.9454], ["O", 0.1624, 0.7635, 0.0947], ["La", 0.2247, 0.8103, 0.3738], ["O", 0.0562, 0.4542, 0.4593], ["O", 0.901, 0.133, 0.3533], ["O", 0.5141, 0.0227, 0.6641], ["O", 0.4747, 0.2853, 0.088], ["La", 0.5298, 0.1714, 0.7729], ["La", 0.3564, 0.9136, 0.7022], ["La", 0.004, 0.9214, 0.0828], ["O", 0.1477, 0.2687, 0.3373], ["La", 0.5299, 0.71, 0.8987], ["O", 0.616, 0.0335, 0.1883], ["O", 0.6068, 0.5195, 0.6303], ["Zr", 0.1716, 0.775, 0.9094], ["La", 0.3335, 0.9095, 0.0784], ["O", 0.7345, 0.114, 0.7298], ["O", 0.6395, 0.8439, 0.4698], ["O", 0.9349, 0.7973, 0.4545], ["O", 0.8727, 0.9901, 0.5558], ["O", 0.7024, 0.84, 0.919], ["Zr", 0.8534, 0.6078, 0.137], ["Zr", 0.6971, 0.887, 0.0935], ["O", 0.0106, 0.1979, 0.9275], ["La", 0.1837, 0.143, 0.5133], ["O", 0.8967, 0.6539, 0.291], ["O", 0.344, 0.8023, 0.9067], ["O", 0.1867, 0.776, 0.7367], ["O", 0.3781, 0.8598, 0.265], ["O", 0.3322, 0.4935, 0.5828], ["O", 0.2443, 0.0884, 0.6936], ["Zr", 0.9568, 0.9637, 0.3924], ["La", 0.6843, 0.9124, 0.6598], ["La", 0.5235, 0.5545, 0.2503], ["La", 0.2959, 0.2612, 0.2069], ["O", 0.6171, 0.4045, 0.3808], ["O", 0.004, 0.4887, 0.1511], ["O", 0.0848, 0.3979, 0.7548], ["Zr", 0.5056, 0.1129, 0.0583], ["O", 0.5799, 0.3922, 0.8335], ["La", 0.1895, 0.5767, 0.7], ["Zr", 0.1446, 0.5934, 0.1366], ["O", 0.3945, 0.5631, 0.794], ["O", 0.8362, 0.7883, 0.7197], ["O", 0.631, 0.6269, 0.4006], ["O", 0.9998, 0.8189, 0.8801], ["O", 0.0081, 0.2317, 0.5836], ["O", 0.8566, 0.7788, 0.0687], ["O", 0.4006, 0.0889, 0.9254], ["Zr", 0.76, 0.1067, 0.2456], ["La", 0.6557, 0.3716, 0.0453], ["O", 0.809, 0.3644, 0.8994], ["O", 0.509, 0.5464, 0.0413], ["O", 0.8101, 0.3953, 0.6506], ["La", 0.8262, 0.1504, 0.9048], ["O", 0.3875, 0.1513, 0.4157], ["O", 0.6786, 0.754, 0.2108], ["Zr", 0.7165, 0.4836, 0.4904], ["O", 0.165, 0.9595, 0.959], ["La", 0.2057, 0.166, 0.8705], ["Zr", 0.7573, 0.7539, 0.3716], ["O", 0.5266, 0.7842, 0.7096], ["O", 0.8436, 0.3682, 0.4441], ["O", 0.7114, 0.6154, 0.8497], ["O", 0.375, 0.0826, 0.1736], ["O", 0.0715, 0.9358, 0.2631], ["Zr", 0.0, 0.6285, 0.4476], ["O", 0.3708, 0.8659, 0.5075], ["O", 0.15, 0.6855, 0.5201], ["La", 0.0082, 0.8387, 0.6464], ["O", 0.2056, 0.3156, 0.0148], ["Zr", 0.5166, 0.2683, 0.4283], ["O", 0.5261, 0.2967, 0.5944], ["O", 0.8227, 0.6136, 0.4888], ["O", 0.531, 0.9112, 0.04], ["O", 0.1069, 0.964, 0.4931], ["O", 0.4078, 0.3728, 0.3293], ["La", 0.8141, 0.1791, 0.5509], ["La", 0.2572, 0.4898, 0.3973], ["Zr", 0.7185, 0.468, 0.7783], ["La", 0.0154, 0.4006, 0.9473], ["O", 0.8116, 0.9269, 0.2947], ["La", 0.4938, 0.6968, 0.5305], ["O", 0.9945, 0.5799, 0.6312], ["O", 0.7267, 0.5079, 0.1631], ["O", 0.2801, 0.4977, 0.1675], ["O", 0.6344, 0.1736, 0.9576], ["O", 0.8181, 0.0206, 0.0763], ["La", 0.9612, 0.3309, 0.2994], ["O", 0.365, 0.3201, 0.7932], ["Zr", 0.9824, 0.402, 0.6135], ["O", 0.3842, 0.6339, 0.3755]]}, "run_times": ["r²SCAN and HSE06 on the channel's crystal in our DFT code (4 atoms): 11 s on 16 vCPUs (Intel Xeon).", "melt, quench and vibrations of the glass with PET-MAD, 6 runs (100 atoms): 2,197 to 2,716 s each on 4 vCPUs (AMD EPYC).", "r²SCAN relaxation of the glass in our DFT code, 6 runs (100 atoms): 167 to 1,066 s each on 16 vCPUs (AMD EPYC, Intel Xeon).", "levels of the glass in our DFT code, once with HSE06 and twice with dielectric-dependent PBE0, 6 runs (100 atoms): 274 to 711 s each on 16 vCPUs (AMD EPYC, Intel Xeon).", "melt and quench of the insulator on the channel with PET-MAD, 10 runs (277 atoms): 741 to 1,752 s each on 16 vCPUs (AMD EPYC, Intel Xeon).", "r²SCAN relaxation of the stack in our DFT code, 10 runs (367 atoms): 676 to 1,892 s each on 16 vCPUs (Intel Xeon)."]}